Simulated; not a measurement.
{"formula": "Mg2GeO4", "space_group": "Pnma", "property": "Bader charges", "method": {"name": "r²SCAN, with Bader's analysis of the density", "program": "our DFT code", "known_error": "In our tests on over 100 crystals, our DFT code's and VASP's mean charges of an element differed by 0.01 e in the median, and by about 0.3 e at most, in perchlorates, where our DFT code's match a calculation with all the electrons."}, "notes": ["A Bader charge is not an oxidation state: in a salt it's usually smaller, and in an alloy it also counts how the atoms share the space.", "Our own script averages the atoms' charges, and gives any maximum of the density on a bond between two like atoms of a non-metal or metalloid to those atoms.", "The remaining notes are on the crystal's structure and ground state.", "A real form can lie above another if it is made at high pressure or temperature. DFT can also misrank two forms, as r²SCAN puts rutile above anatase, and hcp Co above bcc.", "The gap in r²SCAN is typically 20 to 30% too narrow, by our tests."], "values": {"mean_charges_e": {"Mg": 1.76, "Ge": 2.39, "O": -1.48}, "mean_basin_volumes_Å3": {"Mg": 4.7, "Ge": 7.8, "O": 14.7}}, "structure": {"cell": {"a": 10.293, "b": 6.023, "c": 4.913}, "sites": [["Mg", "4a", 0, 0, 0], ["Mg", "4c", 0.2243, 0.25, 0.4928], ["Ge", "4c", 0.4053, 0.25, 0.9356], ["O", "4c", 0.06, 0.25, 0.7292], ["O", "4c", 0.4082, 0.25, 0.2883], ["O", "8d", 0.1647, 0.521, 0.2661]], "relaxed_in": "r²SCAN", "starting_structure": "a calculated one from the Materials Project"}, "ground_state": {"method": "r²SCAN", "program": "our DFT code", "energy_above_hull_meV_per_atom": 18, "magnetic_order": "none"}, "notes_on_the_results": {"notes": ["The remaining notes are on the crystal's structure and ground state.", "The crystal lies 18 meV per atom above another structure of this formula, a measured one (COD 9010486) in space group Fd-3m."]}, "run_times": {"this_property": ["Our DFT code, r²SCAN single point with Bader charges (28 atoms, 120 k-points): 7 s on 16 vCPUs (AMD EPYC)."]}}